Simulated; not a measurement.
{"formula": "C3H2O4", "space_group": "P4_12_12", "property": "refractive index and optical absorption", "method": {"name": "r²SCAN+rVV10 by independent particles, moved to HSE06's gap, without excitons, local fields, phonons or spin–orbit coupling", "program": "dft", "known_error": "In our tests on three crystals of molecules or rare-gas atoms the refractive index was 6 to 9% too high, partly because their relaxed cells are denser than the measured ones."}, "notes": ["Local fields, which are strong in a molecule or a molecular ion, would lower the index most along its bonds, and can halve the birefringence, though they hardly changed a carbonate's.", "The onsets rest on HSE06's gap, which is too narrow in such crystals, and leave out excitons, which lower a real edge and so take back much of that error, or reverse it. In our two tests, that gap lay 0.3 and 0.4 eV above the measured edge of absorption.", "Coordinates of k are in the reciprocal axes of the conventional cell.", "The remaining notes are on the crystal's structure and ground state.", "In a crystal of molecules, the gap in r²SCAN+rVV10 was typically 35 to 45% narrower than by G₀W₀ in our tests."], "values": {"refractive_index_at_long_wavelengths": 1.57, "electronic_permittivity": 2.47, "refractive_index_at_589_nm": 1.59, "refractive_index_at_589_nm_by_polarisation": {"across c": 1.63, "along c": 1.51}, "birefringence_at_long_wavelengths": 0.105, "birefringence_at_589_nm": 0.116, "abbe_number": 47, "onset_of_direct_absorption_at_1_per_μm_eV": 5.44, "onset_above_band_gap_eV": 0.01, "onset_of_direct_absorption_at_10_per_μm_eV": 6.14, "direct_absorption_at_589_nm_per_μm": 0, "efficiency_of_an_ideal_solar_cell_0.5_μm_thick_by_direct_absorption_percent": 0.0}, "structure": {"cell": {"a": 6.02, "c": 10.468}, "sites": [["C", "4a", 0.1177, 0.1177, 0], ["C", "8b", 0.0816, 0.1817, 0.5602], ["H", "8b", 0.0987, 0.278, 0.0467], ["O", "8b", 0.0554, 0.9082, 0.4083], ["O", "8b", 0.1409, 0.3433, 0.6177]], "relaxed_in": "r²SCAN+rVV10", "starting_structure": "a calculated one from the Open Quantum Materials Database"}, "ground_state": {"method": "r²SCAN+rVV10", "program": "dft", "energy_above_hull_meV_per_atom": 259, "magnetic_order": "none"}, "notes_on_the_results": {"notes": ["Every transition is moved up by 1.35 eV, which makes the least direct gap 5.44 eV, as in HSE06. That is also its band gap, to within 0.02 eV.", "The transition across r²SCAN+rVV10's least direct gap, at a point near k = (0, 0, 0.11), is weak: its Kane energy 2|p|²/m is 0.03 eV, as a mean over polarisations (0.05 across c and 0.00 along c). That is summed over the 2 transitions within about 0.03 eV of the lowest. The first transition at that point whose mean Kane energy is 1 eV or more lies 0.81 eV higher.", "The polarisations' onsets lie close together: their spread, from where one reaches 1 per μm to where all do, is 0.03 eV.", "Up to 12 eV, the mean ε₂, smoothed by 0.1 eV, has peaks of 4.3 at 6.5 eV, 0.58 at 7.2 eV, 2.3 at 9.7 eV and 3.1 at 11.0 eV.", "The remaining notes are on the crystal's structure and ground state.", "The crystal's relaxation began in space group P4_1 with 36 atoms in the primitive cell, and ended within 0.03 Å of the higher symmetry of space group P4_12_12."]}, "run_times": {"this_property": ["HSE06 single point with band energies (36 atoms, 18 k-points, bands at 6 k-points): 50 s on 16 vCPUs (AMD EPYC).", "r²SCAN+rVV10 single point with independent-particle optics (36 atoms, 75 k-points, 166 bands, k·p interpolation between the k-points): 19 s on 16 vCPUs (Intel Xeon).", "r²SCAN+rVV10 single point with independent-particle optics (36 atoms, 75 k-points, 1 k-point for the optics, 56 empty bands): 19 s on 16 vCPUs (Intel Xeon).", "Together these used 23 vCPU-minutes."]}}